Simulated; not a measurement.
{"formula": "VW8", "space_group": "I4/mmm", "property": "electric field gradients and quadrupole couplings", "method": {"name": "r²SCAN", "program": "dft", "known_error": "In our tests on 74 crystals, 83 quadrupole couplings of various elements lay typically 10% from the measured ones, and within 25% four times in five, though small ones can be far off."}, "notes": ["The gradients are for atoms at rest. Vzz is the tensor's principal value of largest size. A coupling is the size of eQVzz/h, for the isotope's tabulated quadrupole moment Q (Stone, IAEA, INDC(NDS)-0833, 2021). A site's number counts its element's sites in the structure's order.", "Spin–orbit coupling is left out, which can move the gradients at and beside W. In our tests it moved some heavy elements' by next to nothing, and Bi's in Bi₂Se₃ by over half.", "We haven't compared a gradient at W1 and W2 with measurement, so the known error doesn't cover it."], "caution": "Some of these results are doubtful; see the notes after them.", "values": {"sites": {"V": {"Vzz_1e21_V_per_m2": -0.27, "asymmetry": 0.0, "Vzz_axis": "along c", "isotope": "51V", "quadrupole_coupling_size_MHz": 0.335, "highest_NQR_line_MHz": 0.072}, "W1": {"Vzz_1e21_V_per_m2": -2.88, "asymmetry": 0.86}, "W2": {"Vzz_1e21_V_per_m2": -0.74, "asymmetry": 0.49}}}, "structure": {"cell": {"a": 9.447, "c": 3.151}, "sites": [["V", "2a", 0, 0, 0], ["W", "8h", 0.3347, 0.3347, 0], ["W", "8i", 0.3321, 0, 0]], "relaxed_in": "r²SCAN", "starting_structure": "a calculated one from the Open Quantum Materials Database"}, "ground_state": {"method": "r²SCAN", "program": "dft", "energy_above_hull_meV_per_atom": 4, "magnetic_order": "none"}, "notes_on_the_results": {"notes": ["At V, a coarser mesh of k-points changes the gradient by 6%.", "By Löwdin's projections, V's d orbitals hold 3.91 electrons, and dxy + dx²−y² − (dxz + dyz)/2 − dz² is 0.00, with z along the axis of Vzz. These counts move charge from anions to cations, so they compare only between sites with like neighbours, and to about 0.03 electron. A positive imbalance makes Vzz more positive, but uneven p orbitals, which aren't counted, often outweigh it.", "At W1 and W2, a coarser mesh of k-points may change the gradient by up to a quarter, or by 0.04 × 10²¹ V/m² where it is small.", "Where the asymmetry is near 1, Vzz's sign and axis say little."]}, "run_times": {"this_property": ["r²SCAN single point with electric field gradients (9 atoms, 2,592 k-points): 15 s on 16 vCPUs (Intel Xeon).", "r²SCAN single point with electric field gradients (9 atoms, 1,280 k-points): 22 s on 4 vCPUs (AMD EPYC).", "r²SCAN single point (9 atoms, 648 k-points): 18 s on 4 vCPUs (AMD EPYC).", "Together these used 6.7 vCPU-minutes."]}}